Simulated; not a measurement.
{"formula": "Ba3Lu4O9", "space_group": "R3", "property": "point defect", "of": {"defect": "F on O's site", "site": ["O", "9b", 0.0009, 0.5412, 0.5808]}, "method": {"name": "r²SCAN supercell at one k-point, searched from several starting structures in PBEsol, relaxed in VASP, given its energies by single points in our DFT code, corrected for its size, and set against HSE06's band edges, with VASP's changes of energy in a larger supercell of 176 atoms", "program": "VASP 6.6.1 for the supercells' structures, with our DFT code for their energies, our DFT code for the band edges and the permittivity, and pydefect 0.10.1 for the correction", "known_error": "Twenty donors' levels were 0.15 eV from measured ones on average, but the seven deeper than 0.1 eV were 0.4 off and the worst 1.4; formation energies were 0.5 eV off for Schottky and Frenkel pairs, nearly all in halides, and a like calculation of neutral oxygen vacancies was 0.8 eV off; those tests had no larger supercell. All those tests but the oxygen vacancies' had VASP's energies for the supercells, and not our DFT code's. The cells weren't relaxed again in our DFT code, which would usually change the energies only slightly. A capture's relaxation and emission peak are more sensitive to that."}, "notes": ["Only the nearest neighbours are listed, so longer bonds may be left out. An element's sites are numbered in the order in which the structure lists them. HSE06 often makes so wide a gap too narrow, by a few tenths of an eV or, in the widest, by over 2 eV, so levels may lie further from one edge or both than is given, and one just inside the true gap may be missed. The edges' error also passes into the formation energies of charged states, and of those with a shallow or localised carrier.", "The remaining notes are on the crystal's structure and ground state.", "The gap in r²SCAN is typically 20 to 30% too narrow, by our tests."], "caution": "Some of these results are doubtful; see the notes after them.", "structure": {"cell": {"a": 5.999, "c": 24.866}, "sites": [["Ba", "3a", 0, 0, 0], ["Ba", "3a", 0, 0, 0.1617], ["Ba", "3a", 0, 0, 0.5829], ["Lu", "3a", 0, 0, 0.2987], ["Lu", "3a", 0, 0, 0.4233], ["Lu", "3a", 0, 0, 0.7373], ["Lu", "3a", 0, 0, 0.8623], ["O", "9b", 0.0009, 0.5412, 0.5808], ["O", "9b", 0.0137, 0.443, 0.0247], ["O", "9b", 0.1134, 0.7646, 0.4683]], "relaxed_in": "r²SCAN", "starting_structure": "a calculated one from the Materials Project"}, "values": {"host_band_gap_eV": 5.0, "stable_charges": [1, 0], "further_charges_may_be_stable": true, "transition_levels": [{"charges": "+1/0", "above_valence_band_eV": 4.6, "below_conduction_band_eV": 0.39}], "formation_energy_with_fermi_level_at_valence_band_top_eV": {"+1": -3.27, "0": 1.33}, "formation_energy_with_fermi_level_in_mid_gap_eV": -0.77, "growth_for_these_energies": {"favours_the_defect": "most", "chemical_potentials_from_elements_at_0_K_eV": {"F": -6.28, "O": -5.71}, "in_equilibrium_with": ["elemental Ba", "solid BaLu₂O₄ from the Materials Project", "solid BaF₂ from the Materials Project"]}, "unpaired_electrons": {"+1": 0, "0": 1}, "capture_of_a_carrier": {"charge_before": 0, "captures": "hole", "zero_phonon_line_eV": 4.6, "relaxation_energy_eV": 0.73, "mean_phonon_energy_meV": 40, "huang_rhys_factor": 18.2, "classical_barrier_to_nonradiative_capture_eV": 5.15, "emission_peak_if_radiative_eV": 3.87, "emission_width_at_300_K_eV": 0.5}}, "ground_state": {"method": "r²SCAN", "program": "our DFT code", "energy_above_hull_meV_per_atom": 0, "magnetic_order": "none"}, "notes_on_the_results": {"notes": ["Charges from +1 to −1 were calculated, in a supercell of 64 atoms whose images lie 10.8 Å apart. There, at one mean-value k-point, away from Γ, VASP relaxed 43 defect structures with PBEsol, and then, with r²SCAN, the best at each charge that the defect held. A relaxation stops, often at its first step in the second functional, once it is predicted to gain under 4 meV more in the first or 8 meV in the second, and that gain is counted. One that runs out of steps may have up to 50 meV left. The size correction (after Kumagai and Oba) uses a static permittivity of 19 to 45 by axis. Each of three sites of O had its own search through the charges. The numbers here are for the site O1, on which the defect costs least in r²SCAN, to within 0.05 eV, at a charge of 0.", "Aligned by the mean electrostatic potential, HSE06's valence-band top lies 0.93 eV below r²SCAN's, and its conduction-band bottom 0.14 eV above r²SCAN's, whose gap is 3.92 eV with the supercell's settings. Unless it is said below, a deep level stays put while those edges move, so its depth changes by that edge's shift.", "The formation energies and levels are from single points in our DFT code with r²SCAN, at the same k-point, on the structures that VASP relaxed: the perfect cell's and the defect's at charges of +1 and 0. The elements' energies are our DFT code's too, as the chemical potentials are. The structures, the spins, the orbitals that decide which states count, the changes in the larger supercell and the relaxation that follows a capture are VASP's. So are r²SCAN's own gap and band edges above. Any other structure's energy is VASP's, plus the two codes' difference at the nearest of those charges.", "With r²SCAN, VASP also relaxed the states that are stable or nearly so in a larger supercell, of 176 atoms whose images lie 15.0 Å apart, and corrected them likewise. That changed their energies by 0.00 eV at +1 and +0.04 eV at 0. The results include those changes, while the structures, the relaxation that follows a capture and any other state's energy are the first cell's. Counting from the valence-band top, the first cell alone gave (+1/0) at 4.57 eV.", "At a charge of +1, it has 2 Lu at 2.28 Å and 3 Ba at 2.83 to 2.85 Å, where O had 2 Lu at 2.17 Å and 3 Ba at 2.76 Å. At a charge of 0, with one unpaired electron and 52% of the atoms' spin on two Ba, it has 2 Lu at 2.26 Å and 3 Ba at 2.83 to 2.88 Å, where O had 2 Lu at 2.17 Å and 3 Ba at 2.76 Å.", "At a charge of 0 the defect can capture a hole from the valence-band top, which frees 4.60 eV. The atoms then move, by 3.9 amu^½ Å in mass-weighted distance, and give 0.73 eV to phonons, so the emission peaks at 3.87 eV. Of that relaxation, 0.29 eV is the correction for the cell's size, mostly for the ions' polarisation beyond it. The motion and its forces are only those within the cell. By the forces that set off that motion, the phonons' mean energy is 40 meV, and so the Huang–Rhys factor is 18. That makes the band 0.40 eV wide at half its height in the cold, and 0.50 eV at 300 K. The two states' parabolas cross 5.1 eV up, which is the classical barrier to capture without light. Any error in HSE06's gap passes into these energies. Stiff modes rule the phonons' mean energy, so the Huang–Rhys factor is a lower bound. In our tests in GaN, this method's emission peaks were 0.15 to 0.9 eV too low.", "At a charge of −1 the extra electrons spread widely from each of the search's usual starting structures that settled in PBEsol, whose conduction band lies too low. So three distorted starting structures were relaxed again at a k-point where that band lies 0.06 eV higher. None gave a settled structure with those electrons localised in the gap. A DX centre isn't ruled out.", "The levels on the other sites are only for information, and are from r²SCAN's energies in the first supercell, counted from HSE06's valence-band top. On O3 it costs 0.11 eV more in mid-gap, and has (+1/−1) unsettled at 4.60 eV. On O2 it costs 0.10 eV more in mid-gap, and has (+1/−1) unsettled at 4.61 eV. So a lower state on another site may have been missed.", "F₂ and O₂ are taken as no richer than at 1000 K and 1 bar, and all else is at 0 K. With the Fermi level less than 3.27 eV above the valence-band top its energy is below zero, so it would form until it had pushed the Fermi level back."]}, "run_times": {"this_property": ["Our DFT code, r²SCAN single point, 4 runs: from 20 s (16 atoms, 49 k-points) to 47 s (64 atoms, 1 k-point, spin-polarised) on 4 vCPUs (Intel Xeon), summing to 2.0 min.", "Our DFT code, HSE06 single point with band energies (16 atoms, 25 k-points, bands at 5 k-points): 68 s on 16 vCPUs (AMD EPYC).", "Our DFT code, r²SCAN single point with band energies (16 atoms, 81 k-points, bands at 4 k-points): 38 s on 4 vCPUs (Intel Xeon Platinum 8175M).", "Our DFT code, r²SCAN DFPT Γ-point phonons, permittivity and Born charges with their ground state (16 atoms, 49 k-points, further k-points of its own for the field's response): 44 s on 16 vCPUs (AMD EPYC).", "pydefect, finite-size charge corrections, 54 runs: 1 to 4 s each on 4 vCPUs, summing to 2.1 min.", "Its runs, timed or not, include those on the perfect crystal, and any on an element, but not those behind its hull of competing phases."]}}